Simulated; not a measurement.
{"material": "amorphous SiO₂/largely crystalline HfO₂ with an oxide layer of 75% U and 25% Yb", "family": "dipole layers between amorphous silica and largely crystalline hafnia", "design": {"dopant": "U", "codopant": "Yb", "share": 25}, "added_cations_1e14_per_cm2": {"U": 5.44, "Yb": 1.81}, "method": "Learned potentials made this structure. NEP89 quenched the two films, and PET-MAD relaxed them, and then, with every mass set to 25 u, melted the middle of the stack at 5000 K, held it at 3200 K for 4.5 ps, cooled it to 1400 K in 9 ps and then to 100 K, and relaxed it. r²SCAN in VASP at 420 eV (PAW, Γ point, dipole correction) then relaxed it for up to 12 steps, towards 0.12 eV/Å. Atoms tagged 0 stayed where the potentials put them, and those tagged 2 moved as one body. A threshold shift is the vacuum step of a blank, which is the same stack with a layer of HfO₂, less this stack's. The learned potential is poor for open 4f shells, so it melted Lu in place of Yb, and only the DFT relaxation tells the two apart. There Yb is trivalent, with its 4f electrons held in the core, so their levels are left out of the gap. Our DFT code has no PAW file of Eu, Gd or Yb with 4f in the core, so VASP calculated these cells. The undoped ones are our DFT code's.", "check_against_measurements": "This method missed its check: for six elements, differences between mean shifts were 0.32 V off, where 0.25 was allowed and predicting no change gives 0.44. That supports a large change's direction, and not its size. The other quantities are unchecked. No measured shift was compared for U. No measured shift was compared for Yb.", "limits": "There is no silicon channel, gate metal or fixed charge, and the layer was put at the interface by hand. The potentials have no explicit long-range electrostatics. PET-MAD's energies favour large dipoles more than r²SCAN's do, so it probably exaggerates differences between layers. The slab's free faces can set its gap. The melt's height is fixed by an assumed volume for each oxide, which the added thickness mostly repeats.", "note": "This is one small glass. Its step scatters from glass to glass by 0.6 to 1.2 V, depending on the layer, so only the mean of many is a prediction. A state's shares are of its weight inside VASP's PAW spheres, and another division would give other shares.", "zero_of_the_shifts": "The blank only adds HfO₂ to HfO₂, which should shift nothing, yet its vacuum step lies 0.26 ± 0.05 V from that of the stack with no layer, for an unknown cause. So the zero of these shifts is unsure by about that much, and those from the blank were mostly more negative than the measured ones. This layer's mean shift is negative from the blank and positive from the stack with no layer, so the calculation doesn't show which way it moves a threshold.", "threshold_shift_of_all_cells_V": {"mean": -0.079, "standard_error": 0.065, "cells": 127, "mean_from_the_stack_with_no_layer": 0.186}, "r2SCAN": {"vacuum_step_hafnia_less_silica_eV": -1.312, "slab_gap_eV": 1.243, "highest_filled_state_shares": {"O": 0.93, "Si": 0.0, "Hf": 0.07, "Yb": 0.0, "U": 0.0}, "lowest_empty_state_shares": {"O": 0.01, "Si": 0.0, "Hf": 0.0, "Yb": 0.0, "U": 0.99}, "threshold_shift_V": -0.691, "largest_force_left_eV_per_angstrom": 0.776, "dopants": {"U": {"effective_coordination_number": 5.07, "oxygen_bond_angstrom": 2.053, "share_of_its_oxygens_on_Si": 0.29, "share_of_its_oxygens_on_Hf": 0.57}, "Yb": {"effective_coordination_number": 4.35, "oxygen_bond_angstrom": 2.137, "share_of_its_oxygens_on_Si": 0.9, "share_of_its_oxygens_on_Hf": 0.5}}, "Si_O_Si_bridges": 36, "oxygens_on_one_Si": 24, "O_O_bonds": 0}, "structure_from_the_learned_potentials": {"cell_angstrom": [10.5, 10.5, 31.0], "elements": "O O Si O Si Si Si O O O O Si O O O O O O O Si O Si O Si O Si Si O O Si O Si O O O O O Si O O Si O Si Si O O Si O O O O Si Si O O O Si O Si O O O O O O O O Si O Si Si O Hf O O Hf O Hf O O Hf O Hf O O O O O Hf Hf O O Hf O O O O Hf O O Hf O O O O O O O Hf Hf O O O O Hf O Hf O Hf Hf O O Hf Hf Hf O O Hf O O Hf O Hf O O O O Hf O Hf O O O O Yb O O U O O O O O O O O O U O Yb O O U O O O O O U O U U O", "tags": "01110001101101101001010101101101101111000100010111111011000110001001110122111111122221211221121121211211112212212122222112221121222221112211212111111111111111111111111111111", "positions_angstrom": [[1.367, 3.552, 9.299], [7.725, 4.206, 13.066], [6.904, 4.826, 9.834], [3.086, 8.046, 13.631], [2.68, 0.043, 7.504], [1.785, 3.06, 7.803], [7.221, 2.867, 6.188], [3.386, 9.424, 19.369], [7.021, 8.288, 11.272], [1.906, 1.447, 7.736], [7.502, 7.149, 13.491], [4.21, 8.477, 12.543], [5.672, 4.278, 8.891], [8.215, 6.796, 21.737], [5.013, 9.706, 13.102], [3.459, 10.0, 8.85], [0.7, 1.192, 15.555], [0.466, 3.497, 6.878], [2.461, 7.602, 8.83], [1.035, 6.67, 16.953], [6.526, 1.433, 5.787], [0.252, 9.174, 18.818], [8.234, 2.994, 7.54], [7.56, 9.736, 10.804], [9.153, 5.465, 6.81], [6.602, 6.987, 12.141], [7.248, 1.003, 12.816], [6.089, 9.77, 7.021], [6.678, 0.438, 11.424], [3.905, 7.843, 19.375], [8.081, 5.749, 9.128], [0.209, 10.141, 10.94], [1.607, 3.417, 11.988], [5.876, 3.805, 6.401], [2.643, 4.23, 20.025], [0.586, 1.26, 10.698], [6.474, 5.78, 11.082], [0.724, 2.903, 10.717], [10.291, 7.312, 8.123], [7.688, 7.738, 7.598], [4.943, 3.433, 7.711], [0.608, 7.926, 17.842], [8.811, 6.591, 7.931], [9.366, 3.856, 6.658], [3.839, 0.305, 6.356], [3.745, 8.489, 10.99], [5.399, 0.698, 6.753], [10.27, 4.386, 13.981], [6.149, 1.803, 13.711], [10.148, 6.215, 16.102], [9.208, 9.631, 18.748], [1.278, 4.194, 13.383], [8.408, 3.392, 11.843], [5.242, 8.067, 8.811], [7.413, 3.48, 10.555], [9.828, 3.672, 11.085], [3.756, 8.474, 9.382], [8.5, 3.417, 5.268], [6.584, 8.789, 8.188], [2.023, 7.016, 15.731], [7.963, 1.353, 18.222], [1.533, 9.385, 7.207], [3.312, 3.668, 7.501], [7.314, 9.8, 9.237], [3.592, 9.572, 16.298], [0.505, 9.265, 9.6], [5.182, 1.82, 7.943], [4.83, 8.566, 16.47], [9.098, 9.999, 11.137], [2.1, 1.739, 14.924], [1.046, 8.33, 8.386], [0.888, 9.357, 12.157], [8.416, 9.716, 24.197], [4.918, 0.652, 25.725], [2.738, 6.781, 19.272], [6.212, 2.369, 18.266], [0.557, 9.098, 20.397], [2.983, 0.471, 17.778], [4.851, 7.538, 20.623], [8.467, 9.426, 21.891], [10.007, 7.869, 21.599], [10.164, 5.584, 23.916], [1.412, 4.465, 24.201], [3.166, 0.328, 23.913], [3.164, 5.575, 23.907], [3.926, 1.398, 21.141], [10.166, 0.333, 23.905], [7.876, 7.622, 16.835], [4.93, 10.455, 20.359], [6.666, 7.051, 25.298], [1.414, 0.65, 25.726], [1.923, 5.701, 13.324], [3.633, 6.129, 14.556], [1.412, 3.092, 25.676], [5.242, 9.597, 22.124], [1.032, 10.388, 18.032], [4.911, 3.094, 25.68], [6.393, 3.718, 14.562], [3.164, 3.05, 23.719], [5.932, 2.841, 16.383], [6.619, 8.091, 21.446], [8.413, 5.904, 25.732], [9.988, 1.446, 19.887], [1.43, 1.7, 21.839], [9.999, 6.677, 19.91], [1.359, 4.244, 22.099], [10.165, 8.307, 23.719], [6.665, 8.305, 23.715], [6.731, 2.974, 21.586], [10.166, 7.054, 25.304], [4.915, 5.902, 25.721], [6.46, 1.377, 20.352], [10.166, 3.057, 23.718], [7.092, 3.786, 19.77], [3.166, 7.049, 25.294], [3.165, 8.301, 23.71], [10.167, 1.8, 25.299], [6.667, 0.332, 23.908], [6.666, 1.798, 25.303], [1.27, 5.71, 20.341], [8.42, 1.64, 21.852], [8.416, 0.65, 25.725], [1.415, 9.715, 24.197], [3.166, 1.798, 25.304], [8.462, 5.342, 20.18], [4.958, 3.957, 22.049], [8.415, 8.346, 25.671], [3.138, 3.076, 21.619], [4.914, 8.343, 25.669], [8.417, 3.092, 25.673], [4.915, 4.46, 24.2], [6.666, 5.58, 23.909], [8.416, 4.467, 24.203], [8.374, 4.196, 22.006], [7.29, 5.239, 15.624], [5.233, 5.225, 18.006], [1.418, 8.344, 25.67], [4.917, 9.714, 24.197], [10.221, 4.203, 20.113], [8.27, 0.257, 20.218], [1.417, 5.903, 25.727], [1.17, 6.864, 21.904], [6.66, 3.053, 23.722], [9.771, 8.303, 14.542], [4.633, 0.488, 14.678], [3.38, 4.803, 16.227], [7.09, 6.722, 19.489], [10.272, 2.625, 21.493], [7.773, 10.223, 13.669], [3.256, 1.693, 16.124], [4.556, 3.165, 19.044], [8.527, 2.781, 15.604], [8.456, 5.021, 17.888], [8.537, 1.899, 12.467], [5.068, 7.073, 12.711], [1.969, 3.306, 14.546], [4.799, 4.63, 14.019], [6.682, 6.257, 17.528], [1.282, 5.315, 17.835], [1.044, 7.827, 13.518], [4.937, 0.734, 18.296], [6.717, 9.409, 19.946], [9.726, 1.176, 17.081], [4.925, 7.978, 18.008], [8.892, 10.224, 16.171], [5.004, 7.157, 15.681], [2.768, 0.837, 13.808], [2.248, 2.234, 18.398], [9.336, 4.462, 15.942], [10.303, 2.936, 17.424], [3.136, 4.014, 17.96], [7.947, 8.675, 14.94], [6.072, 9.454, 15.84]]}, "structure_after_r2SCAN": {"cell_angstrom": [10.5, 10.5, 31.0], "elements": "O O Si O Si Si Si O O O O Si O O O O O O O Si O Si O Si O Si Si O O Si O Si O O O O O Si O O Si O Si Si O O Si O O O O Si Si O O O Si O Si O O O O O O O O Si O Si Si O Hf O O Hf O Hf O O Hf O Hf O O O O O Hf Hf O O Hf O O O O Hf O O Hf O O O O O O O Hf Hf O O O O Hf O Hf O Hf Hf O O Hf Hf Hf O O Hf O O Hf O Hf O O O O Hf O Hf O O O O Yb O O U O O O O O O O O O U O Yb O O U O O O O O U O U U O", "tags": "01110001101101101001010101101101101111000100010111111011000110001001110122111111122221211221121121211211112212212122222112221121222221112211212111111111111111111111111111111", "positions_angstrom": [[1.367, 3.552, 9.299], [7.837, 4.214, 13.032], [6.909, 4.821, 9.827], [3.165, 8.104, 13.622], [2.68, 0.043, 7.504], [1.785, 3.06, 7.803], [7.221, 2.867, 6.188], [3.834, 9.597, 19.504], [7.022, 8.307, 11.258], [1.906, 1.447, 7.736], [7.626, 7.156, 13.441], [4.294, 8.521, 12.533], [5.672, 4.278, 8.891], [8.538, 6.782, 21.626], [5.131, 9.716, 13.122], [3.459, 10.0, 8.85], [0.914, 1.04, 15.426], [0.466, 3.497, 6.878], [2.461, 7.602, 8.83], [1.351, 6.62, 16.943], [6.526, 1.433, 5.787], [0.518, 9.164, 18.666], [8.234, 2.994, 7.54], [7.584, 9.748, 10.794], [9.153, 5.465, 6.81], [6.67, 6.994, 12.128], [7.389, 1.006, 12.798], [6.089, 9.77, 7.021], [6.736, 0.473, 11.43], [4.228, 7.955, 19.428], [8.081, 5.749, 9.128], [0.235, 10.148, 10.932], [1.712, 3.384, 11.971], [5.876, 3.805, 6.401], [3.219, 4.498, 19.906], [0.616, 1.257, 10.7], [6.492, 5.781, 11.083], [0.786, 2.894, 10.712], [10.291, 7.312, 8.123], [7.688, 7.738, 7.598], [4.943, 3.433, 7.711], [0.778, 7.888, 17.728], [8.811, 6.591, 7.931], [9.366, 3.856, 6.658], [3.839, 0.305, 6.356], [3.786, 8.508, 10.998], [5.399, 0.698, 6.753], [10.402, 4.514, 13.817], [6.345, 1.805, 13.764], [10.525, 6.092, 16.066], [9.509, 9.751, 18.456], [1.43, 4.213, 13.336], [8.497, 3.407, 11.794], [5.242, 8.067, 8.811], [7.472, 3.484, 10.534], [9.916, 3.706, 11.065], [3.756, 8.474, 9.382], [8.5, 3.417, 5.268], [6.584, 8.789, 8.188], [2.344, 7.005, 15.747], [8.397, 1.506, 17.966], [1.533, 9.385, 7.207], [3.312, 3.668, 7.501], [7.314, 9.8, 9.237], [3.855, 9.62, 16.332], [0.505, 9.265, 9.6], [5.182, 1.82, 7.943], [5.082, 8.587, 16.481], [9.128, 9.989, 11.12], [2.29, 1.779, 14.915], [1.046, 8.33, 8.386], [0.925, 9.359, 12.151], [8.824, 9.778, 24.043], [5.326, 0.714, 25.57], [2.901, 7.123, 19.262], [6.592, 2.432, 18.215], [0.643, 9.191, 20.275], [3.322, 0.476, 17.847], [5.202, 7.434, 20.585], [8.831, 9.425, 21.792], [10.322, 7.828, 21.524], [10.572, 5.646, 23.762], [1.82, 4.527, 24.047], [3.574, 0.39, 23.759], [3.573, 5.638, 23.752], [5.111, 1.788, 21.454], [10.574, 0.396, 23.751], [8.13, 7.633, 16.749], [5.455, 10.633, 20.336], [7.074, 7.114, 25.144], [1.822, 0.712, 25.572], [2.175, 5.67, 13.299], [3.846, 6.195, 14.51], [1.82, 3.154, 25.521], [5.606, 9.582, 21.983], [1.4, 10.332, 17.92], [5.319, 3.156, 25.525], [6.563, 3.731, 14.534], [3.572, 3.112, 23.565], [6.066, 2.971, 16.4], [6.92, 8.07, 21.375], [8.821, 5.966, 25.578], [10.374, 1.447, 19.718], [2.042, 1.814, 21.426], [10.322, 6.647, 19.84], [1.807, 4.282, 21.922], [10.573, 8.369, 23.564], [7.073, 8.367, 23.56], [6.955, 2.93, 21.483], [10.574, 7.116, 25.149], [5.323, 5.965, 25.566], [7.089, 1.377, 20.101], [10.574, 3.12, 23.564], [7.365, 3.83, 19.683], [3.574, 7.111, 25.14], [3.573, 8.364, 23.556], [10.575, 1.862, 25.145], [7.075, 0.395, 23.753], [7.074, 1.86, 25.149], [1.65, 5.76, 20.223], [8.894, 1.628, 21.736], [8.825, 0.713, 25.571], [1.823, 9.778, 24.042], [3.574, 1.861, 25.149], [8.803, 5.302, 20.12], [5.398, 4.245, 21.931], [8.823, 8.408, 25.517], [3.658, 3.229, 21.458], [5.323, 8.406, 25.514], [8.825, 3.154, 25.519], [5.323, 4.523, 24.046], [7.074, 5.642, 23.755], [8.824, 4.53, 24.049], [8.696, 4.155, 21.862], [7.54, 5.228, 15.589], [5.352, 5.324, 17.984], [1.826, 8.406, 25.515], [5.325, 9.777, 24.043], [10.575, 4.188, 20.016], [8.739, 0.182, 20.168], [1.826, 5.965, 25.573], [1.538, 6.94, 21.759], [7.068, 3.116, 23.568], [9.937, 8.198, 14.534], [4.846, 0.509, 14.682], [3.605, 4.788, 16.154], [7.408, 6.7, 19.372], [10.707, 2.607, 21.348], [7.906, 10.178, 13.589], [3.382, 1.758, 16.18], [4.933, 3.119, 19.068], [8.719, 2.75, 15.475], [8.719, 4.974, 17.795], [8.659, 1.912, 12.421], [5.14, 7.104, 12.74], [1.959, 3.331, 14.6], [5.002, 4.674, 14.011], [6.95, 6.198, 17.486], [1.698, 5.346, 17.908], [1.152, 7.756, 13.402], [5.306, 0.797, 18.248], [7.082, 9.421, 19.888], [10.064, 1.133, 16.985], [5.219, 8.04, 18.024], [9.056, 10.291, 15.911], [5.236, 7.187, 15.672], [3.054, 1.01, 13.767], [2.624, 2.197, 18.573], [9.582, 4.418, 15.826], [10.681, 3.033, 17.076], [3.512, 3.919, 17.865], [8.12, 8.677, 14.911], [6.301, 9.501, 15.831]]}, "run_times": ["melt and quench of 2 cells with the learned potential PET-MAD, 64 runs (173 atoms): 2,969 to 5,810 s each on 4 vCPUs (AMD EPYC, Intel Xeon).", "r²SCAN relaxation in VASP, 127 runs (173 atoms): 1,730 to 6,597 s each on 16 vCPUs (AMD EPYC, Intel Xeon).", "HSE06 single point in VASP, 4 runs (173 atoms): 1,782 to 3,195 s each on 16 vCPUs (AMD EPYC, Intel Xeon).", "r²SCAN relaxation in VASP, with no result as it passed its time limit: 24,004 s on 16 vCPUs (Intel Xeon)."]}